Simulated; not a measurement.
{"formula": "Cs3TlU2Te6", "space_group": "C2/m", "property": "magnetic ground state among collinear orders", "method": {"name": "r²SCAN+rVV10", "program": "dft", "known_error": "On compounds of Ce, Yb and the actinides in our tests, it told rightly whether a magnet has a net moment or is an antiferromagnet in 29 of 41, and gave moments to 30 of 43 that have no magnetic order. Its competing phases and elements may have used any of our builds. Put on one zero, their energies agreed within 0.13 meV per atom in nine of ten, but about one magnetic run in fifty ended in another state."}, "notes": ["The moments are spins alone, and a site's is that within a sphere whose radius is about 0.4 of its atom's shortest bond.", "A label such as Te1 counts that element's sites, in the structure's order.", "The values with spin–orbit coupling rest on a further run, with no atom moved and the spins started along c. All the others leave it out. A small change in an actinide's spin doesn't show that the coupling matters little.", "The polarisation is averaged over about 0.1 eV.", "A partly filled 5f shell has several states in r²SCAN, and a calculation can end in one that is up to 0.1 eV per atom above the lowest, with another gap and another ranking of the magnetic orders. In our tests, r²SCAN's volumes for metals with moments on uranium ran from 4% too small to 7% too large.", "The moments on uranium are the spins alone, without the orbital moment, which opposes the spin and is usually as large or larger. The real moments on uranium, and their order, may be quite different, and in many such metals they vanish.", "The ground state's two gaps alone don't show whether spin–orbit coupling has inverted the bands.", "r²SCAN+rVV10 can give a metal moments that are too large, or that the real one lacks, and can choose the wrong order."], "caution": "Some of these results are doubtful; see the notes after them.", "structure": {"cell": {"a": 8.103, "b": 13.928, "c": 9.158, "beta": 106.73}, "sites": [["Cs", "2a", 0, 0, 0], ["Cs", "4g", 0, 0.3488, 0], ["Tl", "2d", 0, 0.5, 0.5], ["U", "4h", 0, 0.1683, 0.5], ["Te", "4i", 0.1998, 0, 0.6886], ["Te", "8j", 0.2488, 0.3175, 0.6976]], "relaxed_in": "r²SCAN+rVV10", "starting_structure": "a calculated one from the Alexandria database"}, "values": {"magnetic_order": "ferromagnetic", "kind_of_order_is_decided_in_this_method": false, "net_moment_μB_per_formula_unit": 4.0, "magnetisation_T": 0.094, "site_moments_μB": {"U": 2.26, "Te1": -0.1, "Te2": -0.1}, "spin_polarisation_at_fermi_level_percent": 100, "whole_band_gap_of_the_insulating_spin_eV": 1.96, "with_spin_orbit": {"sizes_of_spin_moments_μB": {"U": 2.09}, "net_spin_moment_μB_per_formula_unit": 3.83}, "without_it_on_the_same_k_points": {"sizes_of_spin_moments_μB": {"U": 2.26}, "net_spin_moment_μB_per_formula_unit": 4.0}, "list_of_orders": [{"order": "spins opposed in none of the U–U pairs at 4.65 Å, none at 4.69 Å and half at 9.16 Å", "energy_meV_per_magnetic_atom": -1.4}, {"order": "parallel spins", "energy_meV_per_magnetic_atom": 0}, {"order": "spins opposed in none of the U–U pairs at 4.65 Å, all at 4.69 Å and all at 9.16 Å", "energy_meV_per_magnetic_atom": 43}, {"order": "spins opposed in none of the U–U pairs at 4.65 Å, all at 4.69 Å and none at 9.16 Å", "energy_meV_per_magnetic_atom": 43}, {"order": "spins opposed in all of the U–U pairs at 4.65 Å, all at 4.69 Å and none at 9.16 Å", "energy_meV_per_magnetic_atom": 74}]}, "ground_state": {"method": "r²SCAN+rVV10", "program": "dft", "energy_above_hull_meV_per_atom": 0}, "notes_on_the_results": {"notes": ["By their coarse meshes of k-points, the list's energies can be several meV off.", "The magnetic order is undecided, since the lowest states are too close to rank with confidence. One of them has opposed spins and no net moment, and the values are for another.", "No state is clearly lower than this one, of those found from 14 collinear starts. The list's distances and energies, per U, are from rougher runs with fewer k-points, on the structure relaxed from parallel spins. With the full k-points, and relaxed only where that promised a gain, the best other state lies 0.1 meV per U lower. That is so slight that parallel spins are shown by convention. The best other state turns over less often than the simplest orders do, as with two layers up and two down, or unevenly, as with one spin in four. Against parallel spins, the lowest of the simplest lies at +16.6 meV per U with the full k-points. The list leaves out further states, from +49 up.", "It is a half-metal, with its gap in the minority spin. DFT can miss strong correlation in the 5f bands of uranium, so the real states at the Fermi level may be quite different.", "The ground state's bands, in r²SCAN+rVV10, touch or overlap only slightly, and that functional can close a real gap."]}}